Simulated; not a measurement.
{"formula": "Mg3CdSe4", "space_group": "P-43m", "property": "surface energy and band edges", "of": {"face": "(1 1 0)", "terminations": ["MgCdSe2, with Mg2Se2 at 2.11 Å beneath it as cut", "Mg2Se2, with MgCdSe2 at 2.11 Å beneath it as cut"]}, "method": {"name": "r²SCAN+rVV10 on a slab, with HSE06 for the band edges that are marked so", "program": "dft", "known_error": "In our tests on ten faces, ionisation energies were on average 0.4 eV off in HSE06 and 0.8 in r²SCAN, and up to 1.1 and 1.7 too low (MgO), and seven faces' affinities 0.3 and 0.4 eV off on average, and up to 0.9 and 1.2; the surface energy is untested."}, "notes": ["The band edges are the crystal's own, and leave out the face's states in the gap, which either side may hold.", "The cut breaks 6.0 Mg–Se (2.57 Å) and 2.0 Cd–Se (2.64 Å) bonds per nm², for the two new faces together.", "The slab's two sides differ, so its energy and stress are their means, and any pair of numbers is in the order of the terminations.", "The slab is bare and stoichiometric. A learned potential (PET-OMat) chose its cut and starting positions, from which r²SCAN+rVV10 relaxed it, with its middle held. A reconstruction may have been missed.", "The remaining notes are on the crystal's structure and ground state.", "The gap in r²SCAN+rVV10 is typically 20 to 30% too narrow, by our tests."], "values": {"mean_surface_energy_J_per_m2": 0.6, "ionisation_energy_eV": [6.56, 6.4], "electron_affinity_eV": [3.95, 3.8], "ionisation_energy_hse06_eV": [6.84, 6.7], "electron_affinity_hse06_eV": [3.81, 3.67], "filled_surface_states_above_valence_top_eV": 0.14, "mean_tensile_surface_stress_averaged_over_directions_N_per_m": 0.2, "outer_atoms_move_out_from_slab_middle_A": [{"Se": 0.14, "Cd": -0.47, "Mg": -0.43}, {"Se": 0.17, "Mg": -0.42}]}, "structure": {"cell": {"a": 5.97}, "sites": [["Mg", "3c", 0, 0.5, 0.5], ["Cd", "1a", 0, 0, 0], ["Se", "4e", 0.2556, 0.2556, 0.2556]], "relaxed_in": "r²SCAN+rVV10", "starting_structure": "a calculated one, made by putting other elements into a structure from the Materials Project or the Crystallography Open Database and relaxing it with the learned potential PET-OMat", "slab": {"atoms": 40, "thickness_A": 21.1, "surface_cell": {"a": 5.97, "b": 8.44, "gamma": 90.0}}}, "ground_state": {"method": "r²SCAN+rVV10", "program": "dft", "energy_above_hull_meV_per_atom": 19, "magnetic_order": "none"}, "run_times": {"this_property": ["The learned potential PET-OMat, first guess at the structure, which DFT may not use (8 atoms): 9 s on 4 vCPUs (AMD EPYC).", "The learned potential PET-OMat, screening and relaxations of candidate slabs, 3 runs (at most 128 atoms): from 3.4 min (1 face) to 3.7 min (9 faces) on 16 vCPUs (AMD EPYC), summing to 11 min.", "r²SCAN+rVV10 single point, 11 runs (cell with vacuum): from 18 s (32 atoms, 16 k-points) to 3.3 min (48 atoms, 50 k-points) on 16 vCPUs (AMD EPYC), summing to 11 min.", "r²SCAN+rVV10 single point, 9 runs: from 9 s (8 atoms, 80 k-points) to 55 s (8 atoms, 1,250 k-points) on 4 vCPUs, summing to 3.5 min.", "r²SCAN+rVV10 relaxation in a fixed cell (24 atoms, 6 k-points, cell with vacuum, 5 steps): 71 s on 4 vCPUs (Intel Xeon 6975P-C).", "r²SCAN+rVV10 relaxation in a fixed cell, 7 runs (cell with vacuum): from 18 s (24 atoms, 9 k-points, 4 steps) to 5.7 min (96 atoms, 4 k-points, 14 steps) on 16 vCPUs (AMD EPYC), summing to 13 min.", "r²SCAN+rVV10 single point with band energies, 4 runs (cell with vacuum): from 38 s (32 atoms, 16 k-points, bands at 20 k-points) to 5.2 min (96 atoms, 4 k-points, bands at 12 k-points) on 16 vCPUs (AMD EPYC), summing to 12 min.", "r²SCAN+rVV10 single point with band energies, 2 runs (8 atoms, bands at 1 k-point): 7 s (32 k-points) and 10 s (54 k-points) on 4 vCPUs (AMD EPYC).", "HSE06 single point (8 atoms, 54 k-points): 16 s on 16 vCPUs (AMD EPYC).", "HSE06 single point, 2 runs (24 atoms, cell with vacuum): 5.3 min (9 k-points) and 8.6 min (6 k-points) on 16 vCPUs (AMD EPYC).", "HSE06 single point, 2 runs (64 atoms, 2 k-points, cell with vacuum): 12 to 45 min each on 32 vCPUs.", "Together these used 47 vCPU-hours.", "These runs were for 5 cuts of its faces together."]}}